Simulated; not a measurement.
{"formula": "Rb3NaU3Se8", "space_group": "C2/m", "property": "electric field gradients and quadrupole couplings", "method": {"name": "r²SCAN+rVV10", "program": "dft", "known_error": "In our tests on 74 crystals, none a known magnet or with a U, 83 quadrupole couplings lay typically 10% from the measured ones, but small ones can be far off, and in four salts with nearly degenerate d orbitals Fe's Mössbauer splittings were mostly 1.6 to 3 times too large."}, "notes": ["The gradients are for atoms at rest. Vzz is the tensor's principal value of largest size. A coupling is the size of eQVzz/h, for the isotope's tabulated quadrupole moment Q (Stone, IAEA, INDC(NDS)-0833, 2021). A site's number counts its element's sites in the structure's order.", "Spin–orbit coupling is left out, which can move the gradients at and beside U. In our tests it moved some heavy elements' by next to nothing, and Bi's in Bi₂Se₃ by over half.", "The gradients are those of the magnetic state, whose order, uneven filling of the orbitals or slight distortion can give a site a gradient or an asymmetry that the structure's symmetry forbids. Where it makes a site's atoms differ, the largest is given. An NQR line leaves out the hyperfine field of that order, which would split it.", "The remaining notes are on the crystal's structure and ground state.", "A partly filled 5f shell has several states in r²SCAN, and a calculation can end in one that is up to 0.1 eV per atom above the lowest, with another gap and another ranking of the magnetic orders.", "The ground state's moments on uranium are the spins alone, without the orbital moments that spin–orbit coupling brings. The real moments on uranium, and their order, may be quite different, or they may vanish.", "r²SCAN puts the filled 5f levels of uranium too high and the empty ones too low, so the real gap may be much wider than r²SCAN's.", "r²SCAN+rVV10 can choose the wrong magnetic order, or give one to a crystal that really has none."], "caution": "The crystal's structure or ground state is in some doubt; see the notes after the results.", "values": {"sites": {"Rb1": {"Vzz_1e21_V_per_m2": -5.94, "asymmetry": 0.28, "isotope": "87Rb", "quadrupole_coupling_size_MHz": 19.2, "highest_NQR_line_MHz": 9.71}, "Rb2": {"Vzz_1e21_V_per_m2": -4.41, "asymmetry": 0.59, "isotope": "87Rb", "quadrupole_coupling_size_MHz": 14.2, "highest_NQR_line_MHz": 7.51}, "Na": {"Vzz_1e21_V_per_m2": 0.25, "asymmetry": 0.21, "Vzz_axis": "at 65° to its shortest bond (to Se)", "isotope": "23Na", "quadrupole_coupling_size_MHz": 0.635, "highest_NQR_line_MHz": 0.32}, "U1": {"Vzz_1e21_V_per_m2": null}, "U2": {"Vzz_1e21_V_per_m2": null}, "Se1": {"Vzz_1e21_V_per_m2": -1.64, "asymmetry": 0.0}, "Se2": {"Vzz_1e21_V_per_m2": -3.03, "asymmetry": 0.14}, "Se3": {"Vzz_1e21_V_per_m2": -2.05, "asymmetry": 0.64}}}, "structure": {"cell": {"a": 14.622, "b": 8.477, "c": 9.374, "beta": 122.03}, "sites": [["Rb", "2a", 0, 0, 0], ["Rb", "4e", 0.25, 0.25, 0], ["Na", "2d", 0, 0.5, 0.5], ["U", "2c", 0, 0, 0.5], ["U", "4f", 0.25, 0.25, 0.5], ["Se", "4i", 0.2337, 0, 0.6961], ["Se", "4i", 0.2606, 0, 0.3065], ["Se", "8j", 0.0229, 0.2355, 0.309]], "relaxed_in": "r²SCAN+rVV10", "starting_structure": "a calculated one from the Alexandria database"}, "ground_state": {"method": "r²SCAN+rVV10", "program": "dft", "energy_above_hull_meV_per_atom": 8, "magnetic_order": "ferromagnetic", "kind_of_order_is_decided_in_this_method": false}, "notes_on_the_results": {"notes": ["In 10²¹ V/m², Vzz comes out as −7.47 (asymmetry 0.65) at U1 and −6.82 (asymmetry 0.39) at U2. That isn't given as a value, since the f shell may be partly filled, and this calculation can't be relied on for which of its orbitals are filled.", "The remaining notes are on the crystal's structure and ground state.", "The magnetic order is undecided, since the lowest states are too close to rank with confidence."]}, "run_times": {"this_property": ["r²SCAN+rVV10 single point with electric field gradients (15 atoms, 84 k-points, spin-polarised): 4.7 min on 16 vCPUs (Intel Xeon)."]}}